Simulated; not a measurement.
{"film": "amorphous InGaZnO₄ of low density (5.53 g/cm³)", "defect": "two H in an oxygen vacancy", "method": "Plane-wave PAW DFT in VASP 6.6.1, with the potentials In_d, Ga_d_GW, Zn, O and H, at 450 eV, in a periodic amorphous cell of about 72 metal atoms, made self-consistent at the one k-point (¼, ¼, ¼). Each run begins with a rough one in PBEsol, which in a charged cell gives a BRMIX warning, as it starts from neutral atoms. Every run is a single point at a structure that r²SCAN relaxed in our DFT code, in a cell that a learned potential had quenched. A defect's structure is a minimum from a search about one site. It needn't be the lowest there, nor its charge the stable one. The cell has one defect for about 100 O, and a uniform background cancels any charge. Its O are matched to the perfect film's by the least movement, which also names any vacant site, and a distance from the defect is from the nearest of that site and its H. r²SCAN and LAK are meta-GGAs, and HSE06 is a screened hybrid. A quadrupole coupling, as NMR sees it, is C_Q = eQV_zz/h, where V_zz is the largest principal value in size of the electric field gradient at the nucleus, with the atoms at rest and no spin. η is that tensor's asymmetry, from 0 to 1, and near 1 the sign of C_Q means little. Q is 2.85783 for ²H, −25.58 for ¹⁷O, 772 for ¹¹⁵In, 107 for ⁷¹Ga and 122 for ⁶⁷Zn, in mb (Pyykkö, Mol. Phys. 116, 1328, 2018), the last good to 8%. The cores are frozen, so their polarisation is left out. The atoms described are any H, any hydroxyl's O, the nearest metal to any H on metal and, where electrons are trapped, the nearby metal or pair of metals whose spheres gain most s electrons in r²SCAN. Beside an H, those must also match the metals that hold the electrons in our DFT code. If that leaves no O or no metal, the most changed one is added, which is that within 4 Å whose 1s level the defect moves most, up or down. In, Ga and Zn count as bonded to O within 2.65, 2.35 and 2.5 Å, and to H within 2.45, 2.2 and 2.25, and H to O within 1.3.", "film's_making": "The film is modelled by 8 cubic, periodic and stoichiometric cells of 168 atoms, with no surface and no hydrogen of their own. A learned potential cooled each from a melt, at 10 K/ps from 1,900 to 700 K, in a swollen box that it then released, which left it less dense, with wider voids. r²SCAN relaxed the cells to zero pressure, though a cube keeps a shear stress of about 1 GPa, and aged them: it put a vacancy (neutral, and +2) or a proton at each O, or a hydride beside each metal atom, relaxed, undid that and relaxed again, and kept any form that was over 0.04 eV lower with no O–O or metal–metal bond. A wider search can still find lower ones. A sputtered or ALD film isn't made so, and its structure may differ.", "known_errors": "Against PySCF's r²SCAN with all electrons in 11 small molecules, the gradients at In, Ga and Zn were on average 10 to 12% too small with the usual potentials, and 2 to 4% with semicore ones, which free the next s and p shells. With either they were about 4% too small at O, and 3% too large at H. In four cells of amorphous InGaZnO₄, semicore potentials raised In's by 10%, Ga's by 9% and Zn's by 4%. No value here is corrected for that. In five defects' cells with the usual potentials, a cutoff of 600 eV or four k-points moved an element's in r²SCAN by under 1% on average. No larger cell was tried, and no second code has repeated a film.", "lab_check": "Against seven measured couplings of Zn, Ga and O in crystalline oxides and hydroxides, r²SCAN's median miss was 20%, which misses our bar of 15%, LAK's 20% and HSE06's 18%. r²SCAN's were 20 to 26% too small at three Ga, 43% at the one Zn, and up to 17% too large at three O. With semicore potentials, which we tried afterwards, its median miss was 18%. We found none at In or H, or in a film.", "series": "Quadrupole couplings: pairs of H in oxygen vacancies in amorphous InGaZnO₄ of low density (5.53 g/cm³)", "cell": {"name": "cell 5, site 152", "atoms_with_no_defect": "In24 Ga24 Zn24 O96", "side_Å": 13.09, "film's_density_g/cm³": 5.53}, "charge": "+2", "hydrogen_is": "one H on metal and a hydroxyl", "metals_about_the_vacant_site_in_the_perfect_film": "In2Zn2", "atoms_within_4_Å_of_the_defect_or_described_below,_by_their_numbers_in_this_cell,_xyz_in_Å": "the vacant site: -0.02 0.14 -0.10; H 167: 0.00 0.00 0.00; H 168: -0.93 1.97 3.33; O 154: -0.34 1.23 3.06; In 7: -1.00 -0.09 1.53; In 1: 2.08 0.00 -0.46; O 94: -1.67 3.88 4.36; Zn 60: -0.58 -2.18 -0.57; O 140: 1.68 1.91 0.43; O 107: -0.99 -1.07 -2.10; O 119: 1.52 -2.18 -0.34; O 83: 1.02 3.83 2.87; In 5: 1.78 1.80 2.60; Ga 33: 0.03 4.43 4.38; O 106: -1.79 -2.03 1.12; O 142: -2.73 1.05 1.20; O 84: 0.44 -1.31 2.63; In 21: 0.30 -0.44 4.66; O 134: -0.16 0.92 6.18; Zn 54: 0.61 3.20 -0.47; O 118: -4.04 1.59 3.73; O 81: 2.78 -0.26 1.52; O 76: 0.59 2.42 -2.27; O 117: 2.09 0.83 4.48; Ga 26: -2.78 2.40 -0.02; O 115: -2.85 1.60 -1.74; Zn 56: -2.63 -0.18 -2.57; O 164: -1.31 3.51 -0.27; In 9: 2.11 -2.30 1.85; O 146: 1.02 3.81 5.78; Ga 42: -2.97 3.98 5.58; Zn 66: -3.65 0.52 5.33; Ga 32: -4.29 0.60 2.21; O 89: -3.25 2.26 6.33; O 143: -1.41 -1.64 4.43; In 6: -1.35 2.65 -2.86", "nuclei": [{"nucleus": "²H of atom 167", "is": "an H on metal", "neighbours_(and_how_many_O_each_metal_has)": "In at 1.83 Å (4 O), In at 2.13 Å (4 O); nearest O at 2.55 and 2.58 Å", "C_Q_MHz": {"r²SCAN": 0.053, "LAK": 0.054, "HSE06": 0.054}, "η": {"r²SCAN": 0.05, "LAK": 0.05, "HSE06": 0.05}}, {"nucleus": "²H of atom 168", "is": "a hydroxyl's H", "neighbours_(and_how_many_O_each_metal_has)": "nearest O at 0.978 and 2.30 Å; its O has In at 2.13 Å (4 O), In at 2.25 Å (6 O), In at 2.40 Å (6 O)", "C_Q_MHz": {"r²SCAN": 0.262, "LAK": 0.262, "HSE06": 0.263}, "η": {"r²SCAN": 0.04, "LAK": 0.04, "HSE06": 0.04}}, {"nucleus": "¹⁷O of atom 154", "is": "a hydroxyl's O", "neighbours_(and_how_many_O_each_metal_has)": "In at 2.13 Å (4 O), In at 2.25 Å (6 O), In at 2.40 Å (6 O); H at 0.978 Å", "from_the_defect_Å": 0.98, "in_the_perfect_film": "In at 2.03 Å (5 O), In at 2.10 Å (6 O), In at 2.18 Å (6 O)", "moved_from_there_Å": 0.19, "in_the_perfect_film_in_r²SCAN": {"C_Q_MHz": 4.06, "η": 0.72}, "C_Q_MHz": {"r²SCAN": -5.95, "LAK": -6.11, "HSE06": -5.98}, "η": {"r²SCAN": 0.4, "LAK": 0.35, "HSE06": 0.42}}, {"nucleus": "¹¹⁵In of atom 7", "is": "the nearest metal to an H on metal", "neighbours": "O at 2.10, 2.13, 2.14 and 2.19 Å; H at 1.83 Å; nearest metal Zn at 2.99 Å", "from_the_defect_Å": 1.83, "in_the_perfect_film": "O at 2.03, 2.09, 2.15, 2.15 and 2.27 Å; nearest metal Zn at 2.99 Å", "moved_from_there_Å": 0.19, "in_the_perfect_film_in_r²SCAN": {"C_Q_MHz": -244, "η": 0.35}, "C_Q_MHz": {"r²SCAN": 106, "LAK": 102, "HSE06": 112}, "η": {"r²SCAN": 0.82, "LAK": 0.85, "HSE06": 0.8}}], "other_atoms_within_4_Å": {"columns": "the atom (and its neighbours), its distance from the defect in Å, C_Q in MHz in the perfect film in r²SCAN, the same here in r²SCAN, LAK and HSE06, and η here in r²SCAN", "rows": ["In 1 (4 O and 1 H, was 5 O) 2.13 -143 -211 -207 -226 0.83", "O 94 (Ga2) 2.30 -6.65 -5.98 -5.49 -6.22 0.69", "Zn 60 (4 O, was 5 O) 2.33 -18.6 -21.1 -21.4 -22.0 0.14", "O 140 (In2Zn2) 2.51 1.70 -2.40 -2.34 -2.47 0.71", "O 107 (GaZn2) 2.52 5.10 4.61 4.26 4.80 0.22", "O 119 (In2GaZn) 2.68 -3.02 -3.01 -2.85 -3.13 0.63", "O 83 (InGa2) 2.73 5.85 5.74 5.25 6.00 0.22", "In 5 (6 O) 2.81 -289 213 210 223 0.39", "Ga 33 (4 O) 2.85 -18.0 -15.7 -15.6 -16.3 0.57", "O 106 (In2GaZn) 2.94 2.95 2.75 2.68 2.85 0.99", "O 142 (InGa2) 2.94 5.66 5.91 5.44 6.17 0.29", "O 84 (In4) 2.97 1.68 2.12 2.05 2.17 0.73", "In 21 (6 O) 3.01 139 235 233 249 0.80", "O 134 (In2Ga) 3.13 5.39 5.32 4.99 5.53 0.40", "Zn 54 (4 O) 3.15 -20.7 21.3 21.6 21.9 0.94", "O 118 (Ga2Zn) 3.16 5.14 5.03 4.71 5.16 0.58", "O 81 (In4) 3.18 2.18 2.09 1.93 2.26 0.39", "O 76 (InGaZn) 3.21 4.50 -3.66 -3.37 -3.87 0.96", "O 117 (In4) 3.42 -1.69 1.73 1.68 1.77 0.48", "Ga 26 (4 O) 3.57 16.7 13.4 13.5 14.2 0.68", "O 115 (In2GaZn) 3.58 1.83 2.23 2.07 2.32 0.58", "Zn 56 (4 O) 3.60 36.0 34.9 35.8 35.6 0.29", "O 164 (GaZn2) 3.62 3.29 -3.94 -3.64 -4.11 0.91", "In 9 (6 O) 3.62 142 122 121 126 0.74", "O 146 (InGa2) 3.63 5.74 5.73 5.23 5.97 0.20", "Ga 42 (4 O) 3.64 -26.6 -24.2 -24.1 -25.3 0.39", "Zn 66 (4 O) 3.68 41.1 40.7 41.4 40.9 0.17", "Ga 32 (4 O) 3.80 14.5 17.7 17.9 18.7 0.46", "O 89 (Ga2Zn) 3.80 5.28 5.19 4.83 5.35 0.38", "O 143 (In2Zn) 3.80 3.46 3.43 -3.22 3.60 0.98", "In 6 (5 O) 3.96 293 300 295 317 0.45"]}, "run_times": ["r²SCAN ground state, with core levels and field gradients, in VASP, 2 runs (168 to 169 atoms): 595 to 653 s each on 16 vCPUs (Intel Xeon).", "LAK ground state, with core levels and field gradients, in VASP (169 atoms): 924 s on 16 vCPUs (AMD EPYC).", "HSE06 ground state, with core levels and field gradients, in VASP (169 atoms): 3,419 s on 16 vCPUs (AMD EPYC)."]}